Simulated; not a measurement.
{"formula": "Zn2SnO4", "space_group": "Cmmm", "property": "Mössbauer parameters", "of": {"nucleus": "119Sn"}, "method": {"name": "r²SCAN", "program": "dft", "known_error": "In our tests its isomer shifts missed 27 measured ones by 0.12 mm/s on average, and its splittings were typically a quarter off, and too large for tin(II)."}, "notes": ["The parameters are for atoms at rest. Velocities are for the γ ray of 23.87 keV. The splitting has the sign of eQVzz, for the excited level's tabulated quadrupole moment Q of −132 mb (Stone, IAEA, INDC(NDS)-0833, 2021).", "The isomer shift is against CaSnO₃ or SnO₂, from the density at the nucleus by a straight line that is fitted to the measured shifts of 27 sites. How well it ranks similar crystals hasn't been tested.", "Spin–orbit coupling is left out, which can move the gradients at and beside Sn. In our tests it moved some heavy elements' by next to nothing, and Bi's in Bi₂Se₃ by over half.", "The remaining notes are on the crystal's structure and ground state.", "The gap of an oxide of Zn, Cd, In or tetravalent Sn in r²SCAN is often half the real one."], "caution": "The crystal's structure or ground state is in some doubt; see the notes after the results.", "values": {"sites": {"Sn": {"isomer_shift_mm_per_s": 0.25, "quadrupole_splitting_mm_per_s": 1.36, "Vzz_1e21_V_per_m2": -16.1, "asymmetry": 0.35, "Vzz_axis": "along b (towards a neighbouring O)"}}}, "structure": {"cell": {"a": 5.701, "b": 8.912, "c": 3.222}, "sites": [["Zn", "4i", 0, 0.163, 0], ["Sn", "2c", 0.5, 0, 0.5], ["O", "4g", 0.2533, 0, 0], ["O", "4j", 0, 0.2759, 0.5]], "relaxed_in": "r²SCAN", "starting_structure": "a guess, made by putting other elements into another crystal's structure, and relaxing or resizing it with learned potentials"}, "ground_state": {"method": "r²SCAN", "program": "dft", "energy_above_hull_meV_per_atom": 51, "magnetic_order": "none"}, "notes_on_the_results": {"notes": ["By Löwdin's projections, Sn's valence shell holds 0.85 s and 1.50 p electrons, of which the p orbital along the axis of Vzz holds 0.51 electrons, and the two across it 0.50 each on average. These counts move charge from anions to cations, so they compare only between sites with like neighbours, and to about 0.03 electron. In our tests an imbalance of under 0.2 electron followed the gradient poorly. In a few test crystals an s electron was worth about +3.6 mm/s of shift, and a p electron −0.4.", "The remaining notes are on the crystal's structure and ground state.", "Another structure of this formula, one from the Materials Project in space group Imma, lies 32 meV per atom below the crystal."]}, "run_times": {"this_property": ["r²SCAN single point with electric field gradients (7 atoms, 480 k-points): 4 s on 4 vCPUs (AMD EPYC).", "r²SCAN single point (7 atoms, 480 k-points): 7 s on 4 vCPUs (AMD EPYC).", "Together these used 44 vCPU-seconds."]}}